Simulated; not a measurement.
{"material": "amorphous Al₄₆Hf₃₂Mg₂₂ oxide", "family": "amorphous high-κ oxides", "design": {"base": "Al", "second": "Mg", "second_percent": 22, "third": "Hf", "third_percent": 32, "fourth": null, "fourth_percent": 0, "nitrogen": 0}, "nominal_atomic_percent": {"Al": 18.04, "Hf": 12.55, "Mg": 8.63, "O": 60.78}, "method": "One cell of this glass, which learned potentials quenched from the melt and DFT then relaxed. One cell's values scatter about the glass's. Springs kept the hot anions from pairing. So fast a quench leaves more disorder than a real glass has, and the composition may really crystallise or unmix. VASP then calculated the cells in r²SCAN+rVV10 at one k-point, without spin. A cell counts as relaxed if no force is over 0.15 eV/Å. A learned potential proposes how the ions follow a strain or a field, and directions in which it slides are pinned. That can leave one cell's modulus a fifth too high. The moduli are Voigt's averages, an upper bound. Neighbours are counted within 1.32 times the cation's usual distance to its three nearest anions, and their means are over the cations. The mean bond length averages each kind of bond's median. The formation energy is from the elements' crystals and molecules, whose runs had their own cutoff and k-meshes, with no correction. The electrons' responses are plain r²SCAN's. The spectrum is of independent electrons on a finer mesh, with the empty bands raised by HSE06's shift. Tauc's line is fitted where α is 30,000 to 200,000 per cm, and no gap is given where it ends well below the cells' lowest transitions. The index is at 633 nm, from ε∞ in a finite field, with that spectrum's dispersion.", "check_against_measurements": {"summary": "Against measurements on dense films and bulk glasses of oxides and oxynitrides, this method's mean error, and its root-mean-square error in a change, were: density 1% low and 5% (45 cases); Young's modulus 18% low and 21% (29 cases); index 1% high and 3% (34 cases); dielectric constant κ 3% low and 37% (76 cases); Tauc gap 13% low and 23% (31 cases, and 1 with no value). Over amorphous materials of all sorts, they were 1% high and 2% for 50 bond lengths, and 1% high and 13% for 53 coordination numbers. No formation energy or thermal conductivity was compared.", "properties": {"density": {"bar": "met", "least_change_taken_as_resolved": "12%"}, "Young's modulus": {"bar": "missed, with an error in a change of 21% (23% among films), against a bar of 11% and 64% for predicting no change", "least_change_taken_as_resolved": "26%"}, "refractive index": {"bar": "missed, with an error in a change of 4.1% among films, against a bar of 3.5% and 19% for predicting no change", "least_change_taken_as_resolved": "7%"}, "dielectric constant κ": {"bar": "missed, with an error in a change of 37% (45% among films), against a bar of 15% and 90% for predicting no change", "least_change_taken_as_resolved": "57%"}, "Tauc gap": {"bar": "missed, with an error in a change of 23%, against a bar of 9% and 39% for predicting no change", "least_change_taken_as_resolved": "26%"}, "mean bond length": {"bar": "missed, with an error in a change of 2.7% among films, against a bar of 2% and 22% for predicting no change", "least_change_taken_as_resolved": "4%"}, "mean coordination number": {"bar": "missed, with an error in a change of 13% (15% among films), against a bar of 10% and 69% for predicting no change", "least_change_taken_as_resolved": "17%"}}}, "atoms_in_the_cell": {"Al": 18, "Hf": 12, "Mg": 8, "O": 59}, "density_g_per_cm3": 5.605, "youngs_modulus_gpa": 148.028, "mean_coordination": 5.105, "mean_bond_length_angstrom": 1.962, "formation_energy_ev_per_atom": -3.369, "static_dielectric_constant": 11.048, "refractive_index": 1.826, "tauc_gap_ev": 5.992, "bulk_modulus_gpa": 130.074, "shear_modulus_gpa": 56.485, "electronic_dielectric_constant": 3.263, "hse06_gap_between_levels_at_gamma_ev": 5.689, "failures": [], "structure_from_the_learned_potential": {"cubic_cell_side_angstrom": 10.419, "positions_angstrom": {"Al": [[6.748, 0.976, 0.885], [4.263, 3.477, 6.626], [9.94, 4.769, 1.331], [0.825, 6.592, 5.586], [2.146, 1.374, 7.801], [10.03, 0.841, 6.166], [7.445, 6.107, 7.377], [8.361, 7.372, 5.134], [6.62, 8.8, 2.558], [2.584, 5.072, 2.062], [7.713, 9.609, 7.361], [4.602, 8.786, 0.847], [7.058, 3.914, 1.601], [4.846, 5.7, 0.717], [4.169, 6.366, 6.494], [7.867, 8.36, 9.937], [5.834, 10.391, 4.974], [5.397, 5.294, 3.948]], "Hf": [[3.502, 7.752, 3.828], [2.033, 8.824, 7.785], [8.529, 1.249, 3.188], [9.869, 0.689, 9.711], [9.783, 3.502, 7.962], [2.682, 0.465, 0.22], [5.146, 0.732, 8.324], [9.24, 7.346, 2.369], [10.193, 6.944, 9.052], [1.465, 2.433, 2.352], [3.03, 0.403, 5.166], [8.968, 4.174, 4.559]], "Mg": [[5.219, 7.923, 8.607], [1.492, 7.953, 1.076], [0.38, 9.348, 3.946], [4.251, 3.06, 10.41], [6.935, 3.301, 9.031], [5.93, 2.713, 4.025], [1.554, 3.384, 5.168], [2.455, 5.505, 8.933]], "O": [[10.105, 6.473, 0.669], [3.324, 4.941, 0.203], [4.447, 5.331, 2.432], [6.79, 9.316, 8.883], [0.052, 8.806, 2.151], [6.368, 0.084, 6.657], [8.514, 4.067, 0.721], [4.979, 4.039, 5.107], [3.38, 1.775, 9.114], [5.93, 9.926, 1.26], [3.254, 2.015, 1.377], [8.68, 2.239, 9.103], [0.262, 4.923, 5.536], [2.298, 3.956, 3.432], [7.681, 8.018, 1.215], [3.499, 4.913, 7.348], [2.152, 9.143, 4.41], [9.142, 0.158, 7.518], [4.246, 9.718, 9.642], [5.036, 7.261, 10.413], [4.969, 6.681, 4.88], [6.988, 10.241, 3.653], [7.637, 7.741, 3.623], [6.886, 4.614, 3.231], [0.705, 2.107, 8.566], [8.494, 0.684, 1.044], [4.782, 1.351, 4.7], [2.553, 6.632, 5.354], [7.788, 2.475, 4.597], [2.238, 6.766, 2.416], [2.947, 9.266, 1.37], [1.703, 1.431, 4.054], [9.505, 8.991, 9.664], [5.904, 4.33, 0.297], [2.776, 2.438, 6.42], [10.006, 2.636, 6.096], [0.794, 1.081, 0.848], [5.96, 1.717, 9.957], [9.881, 2.776, 3.086], [5.038, 8.015, 2.477], [10.056, 7.548, 4.58], [0.457, 5.088, 8.655], [5.435, 2.659, 7.656], [4.509, 9.29, 4.853], [5.754, 6.401, 7.463], [1.128, 4.172, 1.24], [3.599, 7.705, 7.559], [1.466, 10.252, 9.1], [9.501, 5.389, 2.967], [1.697, 7.534, 9.499], [8.031, 5.71, 5.613], [0.558, 7.537, 7.141], [1.239, 0.212, 6.531], [8.013, 4.479, 7.875], [6.703, 2.232, 2.158], [7.902, 8.061, 6.617], [3.493, 0.044, 7.221], [8.14, 6.884, 8.941], [9.544, 0.216, 4.591]]}}, "structure_relaxed_by_dft": {"cubic_cell_side_angstrom": 10.372, "positions_angstrom": {"Al": [[6.682, 0.942, 0.889], [4.346, 3.35, 6.548], [9.951, 4.804, 1.343], [0.809, 6.691, 5.527], [2.105, 1.429, 7.728], [9.888, 0.921, 6.139], [7.41, 6.095, 7.386], [8.286, 7.287, 5.121], [6.559, 8.716, 2.552], [2.605, 4.997, 2.078], [7.66, 9.519, 7.312], [4.539, 8.715, 0.856], [7.077, 3.898, 1.564], [4.842, 5.648, 0.711], [4.199, 6.236, 6.47], [7.814, 8.337, 9.924], [5.774, 0.039, 4.896], [5.458, 5.383, 3.905]], "Hf": [[3.443, 7.695, 3.882], [2.015, 8.839, 7.544], [8.478, 1.219, 3.163], [9.813, 0.693, 9.64], [9.708, 3.537, 7.971], [2.631, 0.445, 0.179], [5.129, 0.657, 8.284], [9.245, 7.356, 2.433], [10.171, 6.978, 9.018], [1.454, 2.356, 2.383], [2.981, 0.505, 5.124], [9.006, 4.103, 4.589]], "Mg": [[5.112, 7.87, 8.562], [1.484, 7.876, 1.063], [0.557, 9.463, 3.969], [4.228, 3.018, 10.347], [6.88, 3.247, 8.974], [5.894, 2.798, 3.949], [2.111, 4.241, 5.338], [2.438, 5.516, 8.883]], "O": [[10.127, 6.506, 0.711], [3.319, 4.909, 0.188], [4.441, 5.273, 2.431], [6.732, 9.286, 8.845], [0.137, 8.798, 2.212], [6.283, 10.341, 6.581], [8.552, 4.057, 0.727], [4.961, 4.154, 5.094], [3.367, 1.757, 9.022], [5.862, 9.842, 1.254], [3.239, 1.983, 1.339], [8.604, 2.216, 9.07], [0.265, 4.982, 5.59], [2.378, 3.808, 3.453], [7.677, 8.006, 1.251], [3.433, 4.775, 7.244], [2.047, 8.793, 5.078], [9.067, 0.141, 7.477], [4.196, 9.621, 9.567], [5.011, 7.21, 10.364], [4.957, 6.748, 4.881], [6.931, 10.18, 3.608], [7.536, 7.648, 3.629], [6.872, 4.617, 3.177], [0.694, 2.155, 8.525], [8.428, 0.651, 1.04], [4.78, 1.487, 4.791], [2.534, 6.269, 5.242], [7.714, 2.458, 4.535], [2.235, 6.707, 2.458], [2.903, 9.215, 1.374], [1.705, 0.799, 3.643], [9.45, 8.972, 9.63], [5.899, 4.289, 0.273], [2.774, 2.453, 6.273], [9.734, 2.69, 6.124], [0.777, 1.104, 0.795], [5.889, 1.677, 9.913], [9.884, 2.699, 3.122], [4.968, 7.913, 2.482], [9.954, 7.549, 4.537], [0.456, 5.109, 8.651], [5.485, 2.577, 7.595], [4.367, 9.43, 4.564], [5.698, 6.309, 7.482], [1.16, 4.139, 1.293], [3.537, 7.605, 7.421], [1.445, 10.219, 8.952], [9.52, 5.372, 2.991], [1.719, 7.538, 9.413], [7.963, 5.626, 5.599], [0.498, 7.527, 7.091], [1.192, 0.416, 6.439], [7.941, 4.485, 7.907], [6.664, 2.231, 2.121], [7.837, 7.941, 6.631], [3.474, 0.05, 7.139], [8.098, 6.863, 8.952], [9.465, 0.206, 4.589]]}}, "run_times": ["melt and quench on the learned potential PET-MAD-S 1.6 (with VASP's single points, to correct its pressure), 6 runs (97 to 102 atoms): 5,331 to 6,531 s each on 4 vCPUs (AMD EPYC).", "r²SCAN+rVV10 relaxation in VASP, 6 runs (97 to 102 atoms): 296 to 648 s each on 16 vCPUs (AMD EPYC, Intel Xeon).", "r²SCAN response to a field in VASP, 4 runs (97 to 102 atoms): 639 to 1,413 s each on 16 vCPUs (AMD EPYC).", "r²SCAN+rVV10 force constants in VASP, 4 runs (97 to 102 atoms): 523 to 580 s each on 16 vCPUs (AMD EPYC, Intel Xeon).", "r²SCAN+rVV10 elastic constants in VASP, 6 runs (97 to 102 atoms): 640 to 1,144 s each on 16 vCPUs (AMD EPYC, Intel Xeon).", "HSE06 levels in VASP, 4 runs (97 to 102 atoms): 163 to 367 s each on 16 vCPUs (AMD EPYC, Intel Xeon).", "r²SCAN optical spectrum in VASP, 4 runs (97 to 102 atoms): 549 to 809 s each on 16 vCPUs (AMD EPYC)."]}